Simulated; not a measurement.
{"material": "amorphous SiO₂/largely crystalline HfO₂ with an oxide layer of Ra, at 3.6×10¹⁴ cations/cm²", "family": "thinner and thicker dipole layers between amorphous silica and largely crystalline hafnia", "design": {"dopant": "Ra", "codopant": null, "share": 50, "cations": 4}, "added_cations_1e14_per_cm2": {"Ra": 3.63}, "method": "Learned potentials made this structure. NEP89 quenched the two films, and PET-MAD relaxed them, and then, with every mass set to 25 u, melted the middle of the stack at 5000 K, held it at 3200 K for 4.5 ps, cooled it to 1400 K in 9 ps and then to 100 K, and relaxed it. r²SCAN at 500 eV (PAW, Γ point, dipole correction) then relaxed it for up to 12 steps, towards 0.12 eV/Å. Atoms tagged 0 stayed where the potentials put them, and those tagged 2 moved as one body. The undoped stacks' and crystalline oxides' values were calculated beforehand in the DFT code, with the same PAW files. A threshold shift is the vacuum step of a blank, which is the same stack with a layer of HfO₂, less this stack's. The blank's layer has as many cations as this one. What HSE06 adds to the blank is taken from a blank with eight. No cell was tested for whether bonds still join the silica to the hafnia.", "check_against_measurements": "At this dose the method failed its check. With La, Al and Y, mean shifts from the blank were 0.165 V off, where predicting no shift gives 0.166, though the three came out in the measured order. From the stack with no layer, which wasn't the check's zero, they were 0.05 V off. The measured values were interpolated or scaled from other doses, and the other elements and quantities are unchecked at this one. No measured shift was compared for Ra.", "limits": "There is no silicon channel, gate metal or fixed charge, and the layer was put at the interface by hand. The potentials have no explicit long-range electrostatics. PET-MAD's energies favour large dipoles more than r²SCAN's do, so it probably exaggerates differences between layers. The slab's free faces can set its gap. The melt's height is fixed by an assumed volume for each oxide, which the added thickness mostly repeats.", "note": "This is one small glass. Its step scatters from glass to glass by 0.6 to 1.2 V, depending on the layer, so only the mean of many is a prediction. A state's shares are as the DFT code divides it among the atoms, and another division would give other shares.", "zero_of_the_shifts": "The blank only adds HfO₂ to HfO₂, which should shift nothing, yet its vacuum step lies 0.21 ± 0.05 V from that of the stack with no layer, for an unknown cause. So the zero of these shifts is unsure by about that much, and those from the blank were mostly more negative than the measured ones.", "threshold_shift_of_all_cells_V": {"mean": -0.875, "standard_error": 0.082, "cells": 128, "mean_from_the_stack_with_no_layer": -0.662}, "r2SCAN": {"vacuum_step_hafnia_less_silica_eV": -1.328, "slab_gap_eV": 3.942, "highest_filled_state_shares": {"Si": 0.03, "O": 0.94, "Hf": 0.01, "Ra": 0.01}, "lowest_empty_state_shares": {"Si": 0.0, "O": 0.39, "Hf": 0.61, "Ra": 0.0}, "threshold_shift_V": 0.095, "largest_force_left_eV_per_angstrom": 0.068, "dopants": {"Ra": {"effective_coordination_number": 4.46, "oxygen_bond_angstrom": 2.711, "share_of_its_oxygens_on_Si": 0.62, "share_of_its_oxygens_on_Hf": 0.5}}, "Si_O_Si_bridges": 44, "oxygens_on_one_Si": 8, "O_O_bonds": 0}, "structure_from_the_learned_potentials": {"cell_angstrom": [10.5, 10.5, 29.0], "elements": "Si Si O O Si O Si O Si Si O O O O O O Si O O Si O O Si O O O O O Si O O O O Si O O Si Si O O Si O Si Si O O Si Si O O O O O O Si O O O O O O O Si O O Si O Si Si O O Si O O O Hf Hf O Hf Hf O Hf Hf O O O O O O Hf O O O O O O O O O Hf Hf O O O Hf Hf O O O Hf O O O O Hf O Hf O O Hf Hf O Hf Hf Hf Hf O O O O O Hf O Hf O O O O O Hf O O O Hf O O Ra Ra Ra O Ra O", "tags": "10101111000111100010000110110000000110011110001110101001110001100001000111221222111212212211122122212112111212222121112212112121112222112121112211111111", "positions_angstrom": [[0.793, 3.804, 16.002], [3.743, 7.962, 6.496], [6.278, 8.6, 12.892], [6.683, 7.696, 8.391], [8.777, 5.689, 11.807], [1.193, 7.714, 9.872], [6.731, 10.049, 12.295], [2.713, 5.608, 9.596], [7.82, 4.75, 7.549], [2.595, 2.684, 7.826], [5.491, 1.182, 6.663], [5.601, 3.217, 12.922], [7.473, 4.662, 11.563], [5.616, 0.459, 13.109], [6.352, 10.06, 10.719], [7.615, 5.301, 9.068], [2.109, 6.927, 8.806], [10.08, 1.79, 8.662], [6.207, 7.031, 10.722], [6.416, 6.373, 9.276], [4.412, 10.348, 8.625], [3.906, 3.559, 8.145], [4.159, 0.345, 7.088], [8.349, 10.5, 12.52], [5.489, 5.86, 12.82], [9.396, 4.462, 7.386], [2.871, 1.234, 13.489], [4.181, 0.903, 11.005], [6.806, 7.455, 6.78], [1.114, 6.364, 7.674], [6.284, 1.548, 9.159], [2.072, 2.208, 9.262], [2.573, 7.153, 5.644], [4.028, 4.717, 9.266], [5.128, 5.672, 8.613], [0.271, 3.57, 10.618], [10.058, 7.839, 9.901], [6.64, 1.864, 7.594], [7.368, 5.939, 6.524], [9.937, 5.323, 12.804], [2.048, 10.24, 13.811], [10.342, 3.436, 14.797], [9.954, 10.327, 11.885], [9.496, 8.738, 6.852], [3.752, 9.564, 6.196], [1.523, 3.654, 7.152], [4.05, 0.466, 12.566], [0.515, 2.201, 9.901], [4.765, 4.304, 10.692], [0.493, 5.216, 5.456], [7.978, 6.867, 12.692], [6.892, 3.44, 7.317], [1.967, 9.745, 15.339], [9.544, 8.254, 8.413], [1.056, 6.641, 6.082], [9.349, 6.511, 10.491], [9.783, 9.016, 10.993], [0.144, 1.022, 11.056], [3.296, 7.754, 8.061], [2.926, 1.389, 6.935], [8.011, 1.134, 7.196], [0.477, 10.171, 13.203], [5.862, 4.418, 11.956], [10.473, 7.84, 5.899], [5.292, 7.533, 6.164], [9.605, 1.288, 7.168], [10.063, 10.273, 6.786], [5.288, 0.468, 9.856], [0.107, 3.94, 6.448], [7.954, 8.522, 6.309], [10.096, 2.412, 6.06], [6.419, 7.101, 12.315], [0.658, 2.29, 19.84], [8.287, 7.15, 18.284], [1.925, 4.051, 21.727], [8.645, 0.55, 23.108], [6.949, 2.519, 18.205], [4.643, 7.556, 21.533], [3.398, 0.552, 23.118], [6.059, 2.301, 22.008], [3.116, 7.56, 17.49], [2.187, 9.433, 17.422], [2.029, 2.183, 18.008], [9.896, 4.054, 21.522], [0.726, 0.455, 17.793], [9.894, 0.553, 21.526], [4.694, 2.305, 23.484], [6.18, 0.528, 18.039], [4.644, 0.556, 21.53], [0.812, 5.802, 22.008], [1.188, 5.395, 16.139], [5.74, 7.654, 17.847], [8.728, 1.955, 19.01], [9.893, 7.553, 21.523], [1.924, 7.554, 21.728], [8.033, 9.315, 16.298], [9.942, 2.304, 23.482], [7.502, 9.303, 23.532], [7.502, 5.798, 23.537], [7.114, 9.167, 17.976], [6.059, 9.302, 22.01], [2.64, 4.185, 18.133], [5.813, 2.316, 19.919], [2.251, 2.302, 23.544], [9.862, 7.746, 19.358], [10.043, 0.475, 19.451], [2.065, 2.773, 16.032], [2.252, 9.303, 23.543], [8.674, 9.508, 19.232], [3.396, 7.552, 23.12], [7.174, 0.552, 21.717], [4.644, 4.059, 21.533], [1.924, 0.552, 21.73], [3.275, 9.386, 19.257], [0.811, 2.302, 22.012], [8.03, 4.36, 18.683], [6.756, 5.824, 17.937], [5.688, 5.842, 19.852], [9.943, 9.298, 23.483], [8.648, 7.548, 23.109], [9.805, 3.834, 19.333], [7.501, 2.3, 23.531], [4.578, 0.541, 19.355], [4.401, 7.665, 19.388], [0.81, 9.301, 22.011], [1.847, 6.1, 17.979], [7.174, 4.052, 21.718], [3.134, 6.045, 19.633], [5.781, 9.271, 19.9], [3.362, 2.241, 19.546], [7.171, 7.55, 21.724], [3.396, 4.052, 23.119], [9.943, 5.799, 23.479], [8.647, 4.049, 23.107], [0.258, 5.757, 19.515], [0.609, 9.286, 19.959], [4.694, 5.803, 23.494], [7.092, 2.468, 16.276], [2.251, 5.803, 23.539], [4.195, 4.189, 19.505], [3.344, 0.668, 17.522], [0.596, 7.85, 17.763], [4.696, 9.304, 23.489], [6.057, 5.8, 22.016], [0.126, 3.453, 17.517], [3.202, 9.54, 12.828], [9.063, 6.875, 15.25], [1.543, 4.063, 12.613], [4.998, 3.649, 15.292], [6.93, 5.638, 16.044], [8.985, 1.123, 15.294], [5.474, 4.065, 17.948]]}, "structure_after_r2SCAN": {"cell_angstrom": [10.5, 10.5, 29.0], "elements": "Si Si O O Si O Si O Si Si O O O O O O Si O O Si O O Si O O O O O Si O O O O Si O O Si Si O O Si O Si Si O O Si Si O O O O O O Si O O O O O O O Si O O Si O Si Si O O Si O O O Hf Hf O Hf Hf O Hf Hf O O O O O O Hf O O O O O O O O O Hf Hf O O O Hf Hf O O O Hf O O O O Hf O Hf O O Hf Hf O Hf Hf Hf Hf O O O O O Hf O Hf O O O O O Hf O O O Hf O O Ra Ra Ra O Ra O", "tags": "10101111000111100010000110110000000110011110001110101001110001100001000111221222111212212211122122212112111212222121112212112121112222112121112211111111", "positions_angstrom": [[1.077, 3.983, 15.911], [3.743, 7.962, 6.496], [6.316, 8.557, 12.866], [6.683, 7.696, 8.391], [8.871, 5.668, 11.779], [1.214, 7.745, 9.856], [6.74, 10.011, 12.267], [2.711, 5.605, 9.591], [7.82, 4.75, 7.549], [2.595, 2.684, 7.826], [5.491, 1.182, 6.663], [5.688, 3.135, 12.828], [7.573, 4.62, 11.544], [5.622, 0.415, 13.064], [6.347, 10.016, 10.687], [7.615, 5.301, 9.068], [2.109, 6.927, 8.806], [10.08, 1.79, 8.662], [6.207, 6.995, 10.728], [6.416, 6.373, 9.276], [4.412, 10.348, 8.625], [3.906, 3.559, 8.145], [4.159, 0.345, 7.088], [8.356, 10.483, 12.459], [5.598, 5.785, 12.823], [9.396, 4.462, 7.386], [2.856, 1.264, 13.366], [4.203, 0.934, 10.967], [6.806, 7.455, 6.78], [1.114, 6.364, 7.674], [6.284, 1.548, 9.159], [2.072, 2.208, 9.262], [2.573, 7.153, 5.644], [4.028, 4.717, 9.266], [5.128, 5.672, 8.613], [0.263, 3.531, 10.645], [10.074, 7.819, 9.886], [6.64, 1.864, 7.594], [7.368, 5.939, 6.524], [10.07, 5.392, 12.755], [2.08, 10.269, 13.723], [10.649, 3.555, 14.714], [9.955, 10.293, 11.849], [9.496, 8.738, 6.852], [3.752, 9.564, 6.196], [1.523, 3.654, 7.152], [4.073, 0.477, 12.519], [0.517, 2.181, 9.909], [4.782, 4.313, 10.686], [0.493, 5.216, 5.456], [8.057, 6.853, 12.631], [6.892, 3.44, 7.317], [2.071, 9.833, 15.265], [9.544, 8.254, 8.413], [1.056, 6.641, 6.082], [9.398, 6.466, 10.425], [9.776, 8.963, 10.992], [0.163, 0.958, 11.005], [3.296, 7.754, 8.061], [2.926, 1.389, 6.935], [8.011, 1.134, 7.196], [0.494, 10.145, 13.161], [5.956, 4.362, 11.905], [10.473, 7.84, 5.899], [5.292, 7.533, 6.164], [9.605, 1.288, 7.168], [10.063, 10.273, 6.786], [5.301, 0.457, 9.849], [0.107, 3.94, 6.448], [7.954, 8.522, 6.309], [10.096, 2.412, 6.06], [6.491, 7.056, 12.313], [0.929, 2.484, 19.724], [8.542, 7.381, 18.14], [2.173, 4.251, 21.592], [8.893, 0.75, 22.974], [7.21, 2.736, 18.066], [4.891, 7.756, 21.399], [3.646, 0.752, 22.984], [6.307, 2.502, 21.874], [3.368, 7.746, 17.36], [2.409, 9.604, 17.328], [2.307, 2.366, 17.875], [10.144, 4.254, 21.388], [0.988, 0.664, 17.68], [10.142, 0.753, 21.392], [4.942, 2.506, 23.35], [6.443, 0.725, 17.93], [4.892, 0.756, 21.396], [1.06, 6.002, 21.874], [1.4, 5.591, 16.047], [5.986, 7.85, 17.692], [8.989, 2.175, 18.888], [10.141, 7.754, 21.389], [2.172, 7.754, 21.594], [8.262, 9.537, 16.125], [10.19, 2.505, 23.348], [7.75, 9.503, 23.398], [7.75, 5.998, 23.403], [7.378, 9.364, 17.788], [6.307, 9.502, 21.876], [2.905, 4.392, 18.046], [6.065, 2.529, 19.791], [2.499, 2.503, 23.41], [10.106, 7.958, 19.221], [10.292, 0.688, 19.307], [2.418, 3.038, 15.928], [2.5, 9.503, 23.409], [8.939, 9.724, 19.048], [3.644, 7.752, 22.986], [7.422, 0.752, 21.582], [4.892, 4.26, 21.398], [2.172, 0.752, 21.596], [3.528, 9.566, 19.154], [1.059, 2.502, 21.878], [8.319, 4.577, 18.528], [7.041, 6.04, 17.794], [5.962, 6.048, 19.732], [10.191, 9.499, 23.348], [8.896, 7.749, 22.975], [10.066, 4.02, 19.197], [7.749, 2.5, 23.397], [4.84, 0.724, 19.209], [4.668, 7.864, 19.248], [1.058, 9.502, 21.877], [2.102, 6.293, 17.878], [7.422, 4.252, 21.584], [3.402, 6.256, 19.521], [6.035, 9.459, 19.779], [3.633, 2.43, 19.409], [7.419, 7.75, 21.59], [3.644, 4.252, 22.985], [10.191, 6.0, 23.345], [8.895, 4.25, 22.973], [0.515, 5.958, 19.391], [0.856, 9.495, 19.83], [4.942, 6.003, 23.36], [7.311, 2.677, 16.163], [2.499, 6.003, 23.405], [4.472, 4.384, 19.37], [3.597, 0.823, 17.406], [0.853, 8.051, 17.657], [4.944, 9.505, 23.355], [6.305, 6.0, 21.882], [0.427, 3.609, 17.411], [3.228, 9.544, 12.761], [9.418, 7.028, 15.092], [1.742, 4.134, 12.529], [5.235, 4.016, 15.193], [7.231, 5.862, 15.919], [9.096, 1.364, 15.012], [5.742, 4.286, 17.818]]}, "run_times": ["melt and quench of 2 cells with the learned potential PET-MAD, 64 runs (152 atoms): 1,861 to 4,522 s each on 4 vCPUs (AMD EPYC, Intel Xeon).", "r²SCAN relaxation, 128 runs (152 atoms): 225 to 1,373 s each on 16 vCPUs (AMD EPYC, Intel Xeon).", "HSE06 single point, 4 runs (152 atoms): 377 to 443 s each on 16 vCPUs (AMD EPYC)."]}